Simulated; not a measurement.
{"formula": "Ti2Co2In", "space_group": "P4/mbm", "property": "magnetic moments under pressure", "method": {"name": "r²SCAN, from cells of slightly less and more volume with the shape and atoms relaxed, at 0 K", "program": "dft", "known_error": "In our tests of r²SCAN on three strongly magnetic metals, the net moment's fall with pressure was within 12% of the measured one in two of them, but three times too small in YFe₂, and in 29 crystals whose d ln m/d ln V was 1 or more, another meta-GGA found no magnetic order in half, and typically differed by a factor of two in the rest."}, "notes": ["The remaining notes are on the crystal's structure and ground state.", "r²SCAN puts the magnetic metals Cr, Fe and Co too low in energy beside many of their compounds, so one that has been made can seem unstable, most of all where that element is among its competing phases.", "r²SCAN can give a metal moments that are too large, or that the real one lacks, and can choose the wrong order."], "caution": "Some of these results are doubtful; see the notes after them.", "values": {"log_moment_slope_with_log_volume": 3.8, "hydrostatic_bulk_modulus_GPa": 130}, "structure": {"cell": {"a": 7.014, "c": 2.99}, "sites": [["Ti", "4g", 0.1598, 0.6598, 0], ["Co", "4h", 0.3693, 0.8693, 0.5], ["In", "2b", 0, 0, 0.5]], "relaxed_in": "r²SCAN", "starting_structure": "a calculated one from the Open Quantum Materials Database"}, "ground_state": {"method": "r²SCAN", "program": "dft", "energy_above_hull_meV_per_atom": 95, "magnetic_order": "antiferromagnetic"}, "notes_on_the_results": {"notes": ["With 2% less and more volume (steps of 0.02 in ln V), and the shape and atoms relaxed, in the same magnetic order, the pressure changes by +2.70 and −2.48 GPa, which is a bulk modulus of 130 GPa. Each 1% of volume changes a by 0.29% and c by 0.42%.", "The integral of the spin density's size, which is 0.60 μB per atom, changes by −7.97% when squeezed and by +7.24% when stretched, so d ln m/d ln V is 3.80.", "Its elastic constants didn't settle whether the structure is mechanically stable, and these results are for it with its symmetry kept."]}, "run_times": {"this_property": ["r²SCAN relaxation in a fixed cell, 5 runs (10 atoms, 550 k-points, spin-polarised): from 28 s (1 step) to 86 s (4 steps) on 16 vCPUs (Intel Xeon), summing to 4.5 min."]}}